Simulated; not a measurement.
{"formula": "ScZn4Ga2", "space_group": "Cmmm", "property": "Bader charges", "method": {"name": "r²SCAN, with Bader's analysis of the density", "program": "our DFT code", "known_error": "In our tests on over 100 crystals, our DFT code's and VASP's mean charges of an element differed by 0.01 e in the median, and by about 0.3 e at most, in perchlorates, where our DFT code's match a calculation with all the electrons."}, "notes": ["Sites are numbered by element in the order of the structure's list, and are given only where an element's atoms differ by 0.05 e or more.", "A Bader charge is not an oxidation state: in a salt it's usually smaller, and in an alloy it also counts how the atoms share the space.", "Our own script averages the atoms' charges, and gives any maximum of the density on a bond between two like atoms of a non-metal or metalloid to those atoms.", "Electrons between the atoms, as in an electride, count as an atom's unless the density has a maximum there."], "structure": {"cell": {"a": 3.948, "b": 14.682, "c": 3.885}, "sites": [["Sc", "2a", 0, 0, 0], ["Zn", "4i", 0, 0.3102, 0], ["Zn", "4j", 0, 0.1846, 0.5], ["Ga", "4j", 0, 0.4196, 0.5]], "relaxed_in": "r²SCAN", "starting_structure": "a calculated one from the Alexandria database"}, "values": {"mean_charges_e": {"Sc": 1.53, "Zn": -0.05, "Ga": -0.67}, "charges_of_unlike_sites_e": {"Zn1": -0.08, "Zn2": -0.02}, "mean_basin_volumes_Å3": {"Sc": 12.9, "Zn": 15.0, "Ga": 19.8}}, "ground_state": {"method": "r²SCAN", "program": "our DFT code", "energy_above_hull_meV_per_atom": 64, "magnetic_order": "none"}, "run_times": {"this_property": ["Our DFT code, r²SCAN single point with Bader charges (7 atoms, 800 k-points): 29 s on 4 vCPUs (AMD EPYC)."]}}